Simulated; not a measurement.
{"formula": "Cs4PbBr6", "space_group": "R-3c", "property": "a first look at the phonon spectrum and its stability", "method": {"name": "harmonic phonons in a learned potential, starting from the crystal as relaxed in r²SCAN+rVV10", "program": "the learned potential PET-OMat", "settings": {"potential": "PET-OMat"}, "run_in": "PET-OMat", "by_quantity": ["standard entropy: PET-OMat, harmonic, on a structure that the potential relaxed and DFT didn't, at 298 K", "heat capacity: PET-OMat, harmonic, at constant volume, on a structure that the potential relaxed and DFT didn't, at 298 K", "highest phonon at Γ without LO–TO splitting: PET-OMat, harmonic, on a structure that the potential relaxed and DFT didn't"], "in_general": "The potential, and not DFT, relaxes the crystal. Force constants come from moving each atom in a supercell. A potential has no electric fields or spins, so the LO–TO splitting is missing. In PET-MAD, 14 of 217 non-magnetic crystals known at room temperature have imaginary modes, and nine in ten of the stable ones' entropies lie within 8% of measured ones (CRC Handbook; Robie and Hemingway, 1995). The potential gives the forces, and no DFT is run. Our own scripts relax the crystal, and find the force constants and frequencies at the calculated wavevectors. phonopy interpolates, and the scripts sum over its modes."}, "notes": ["Dispersion: every mode's frequency in cm⁻¹ along three lines from Γ, in the reciprocal axes of the conventional cell, up to the wave that doubles the primitive cell. A point with * is interpolated."], "structure": {"cell": {"a": 13.597, "c": 17.244}, "sites": [["Cs", "6a", 0, 0, 0.25], ["Cs", "18e", 0.3769, 0, 0.25], ["Pb", "6b", 0, 0, 0], ["Br", "36f", 0.0297, 0.1948, 0.398]], "relaxed_in": "r²SCAN+rVV10", "starting_structure": "a measured one from the Crystallography Open Database"}, "values": {"has_no_imaginary_phonon_by_a_learned_potential": true, "lowest_optical_phonon_at_Γ_(negative_if_imaginary)_by_a_learned_potential_in_cm⁻¹": 19, "highest_phonon_at_Γ_without_the_LO_shift_by_a_learned_potential_in_cm⁻¹": 117, "lowest_phonon_among_the_waves_that_double_the_cell_(negative_if_imaginary)_by_a_learned_potential_in_cm⁻¹": 16, "most_imaginary_phonon_(negative_or_0_if_there_is_none)_by_a_learned_potential_in_cm⁻¹": 0, "top_of_the_phonon_spectrum_by_a_learned_potential_in_cm⁻¹": 119, "mean_phonon_frequency_by_a_learned_potential_in_cm⁻¹": 57, "ratio_of_the_lowest_phonon_gap's_upper_edge_to_its_lower_(1_if_there_is_no_gap)_by_a_learned_potential": 1, "zero-point_energy_by_a_learned_potential_in_meV_per_atom": 10.6, "vibrational_entropy_at_298_K_by_a_learned_potential_in_J/(K·mol_of_atoms)": 59.9, "harmonic_heat_capacity_at_298_K_by_a_learned_potential_in_J/(K·mol_of_atoms)": 24.8}, "notes_on_the_results": {"notes": ["Harmonic phonons in the learned potential PET-OMat, which learned PBE, from moving each atom in a supercell at least 20 Å across. The potential itself relaxed the crystal, to 45.72 Å³ per atom (9% more than in r²SCAN+rVV10), and every value here is for that structure, which DFT didn't relax. The potential has no electric fields, so a polar insulator's LO–TO splitting is missing, and the top of its spectrum may be too low.", "Structure as PET-OMat, and not DFT, relaxed it: {\"group\": \"R-3c\", \"cell\": {\"a\": 14.094, \"c\": 17.541}, \"sites\": [[\"Cs\", \"6a\", 0, 0, 0.25], [\"Cs\", \"18e\", 0.3758, 0, 0.25], [\"Pb\", \"6b\", 0, 0, 0], [\"Br\", \"36f\", 0.0292, 0.1906, 0.3987]]} Neighbours: Cs1 has 6 Br at 3.62 Å [distorted CsBr₆ trigonal prism]. Cs2 has 8 Br at 3.77 to 3.92 Å. Pb has 6 Br at 3.07 Å [PbBr₆ octahedron]. Br has 1 Pb at 3.07 Å and 5 Cs at 3.62 to 3.92 Å.", "Stability: no mode is imaginary at the wavevectors that were calculated, and the interpolation finds none between them, though it can miss a weak instability to a uniform strain.", "At Γ the optical modes are at 19 (×2), 30, 30 (×2), 32, 33 (×2), 34 (×2), 36 (×2), 36 (×2), 39, 39, 40 (×2), 43, 43 (×2), 44, 44, 47, 48 (×2), 50 (×2), 50 (×2), 50, 51, 54 (×2), 57 (×2), 58 (×2), 61, 64 (×2), 67 (×2), 71 (×2), 72 (×2), 75, 78, 79, 83 (×2), 84, 89, 92, 94 (×2), 97 (×2), 99 (×2), 116 and 117 cm⁻¹. The whole spectrum's top is 119 cm⁻¹.", "On the zone's boundary, where a wave doubles the cell, the lowest mode at each point is 16 cm⁻¹ at q = (1/2, 0, 1/2), 18 cm⁻¹ at q = (0, 1/2, 1) and 24 cm⁻¹ at q = (0, 0, 3/2). The softest has 50% of its kinetic energy on Cs, 38% on Br and 12% on Pb, and moves the atoms mostly perpendicular to c. Cs moves furthest. Here q is in the reciprocal axes of the conventional cell.", "The spectrum has no gap wider than 6 cm⁻¹.", "The mean frequency is 57 cm⁻¹. By element it is 43 for Cs, 62 for Pb and 65 for Br. At 298 K the root-mean-square displacement along one axis, averaged over all directions, is 0.227 Å for Cs, 0.174 Å for Pb and 0.216 Å for Br.", "The zero-point energy is 10.6 meV per atom, and the vibrational free energy, with it, is −108 meV per atom at 298 K, −325 at 600 K and −675 at 1000 K. At 298 K the entropy is 59.9 and the heat capacity at constant volume 24.8 J/(K·mol of atoms), which is 99% of 3R. These leave out anharmonicity, thermal expansion and any part of the electrons or spins.", "Along (ζ, 0, 0), ζ = 0: 0 (×3), 19 (×2), 30, 30 (×2), 32, 33 (×2), 34 (×2), 36 (×2), 36 (×2), 39, 39, 40 (×2), 43, 43 (×2), 44, 44, 47, 48 (×2), 50 (×2), 50 (×2), 50, 51, 54 (×2), 57 (×2), 58 (×2), 61, 64 (×2), 67 (×2), 71 (×2), 72 (×2), 75, 78, 79, 83 (×2), 84, 89, 92, 94 (×2), 97 (×2), 99 (×2), 116, 117; ζ = 3/4*: 19, 19, 20, 22, 26, 27, 28 (×2), 28, 31, 32, 33, 34, 35, 36, 37, 37, 38, 39, 40, 41, 41, 42, 43, 44, 44, 46, 47, 47, 48, 49, 50, 50, 54, 54, 55, 55, 55, 57, 58, 59, 59, 64, 64, 67, 68, 69, 70, 71, 72, 72, 77, 80, 84, 86, 88, 90, 91, 95, 97, 102, 103, 109, 112, 116, 118; ζ = 3/2: 18, 19, 21, 23, 24, 27, 27, 29, 29, 32, 33, 34, 35, 36, 36, 36, 37, 38, 39, 40 (×2), 41, 42, 44, 45 (×2), 45, 46, 47, 49, 49, 50, 51, 52, 53 (×2), 56, 57, 57, 58, 59, 61, 64, 64, 67, 69, 69, 71, 72, 72, 73, 76, 80, 85, 85, 87, 90, 93, 93, 98, 99, 100, 111, 115, 117, 118.", "Along (ζ, ζ, 0), ζ = 0: as above; ζ = 1/3*: 15, 18, 18, 24, 24, 26, 27, 30, 30, 32, 33 (×2), 34, 35, 36, 36, 38, 39, 39, 40, 40, 42, 43 (×2), 43, 45, 46, 46, 48, 49, 50, 51, 51, 52, 54, 54, 56, 56, 57, 59, 60, 60, 64, 65, 67, 69, 69, 71, 72, 72, 74, 77, 79, 84, 86, 88, 90, 92, 93, 96, 97, 103, 109, 111, 118, 118; ζ = 1/2: 18, 19, 21, 23, 24, 27, 27, 29, 29, 32, 33, 34, 35, 36, 36, 36, 37, 38, 39, 40 (×2), 41, 42, 44, 45 (×2), 45, 46, 47, 49, 49, 50, 51, 52, 53 (×2), 56, 57, 57, 58, 59, 61, 64, 64, 67, 69, 69, 71, 72, 72, 73, 76, 80, 85, 85, 87, 90, 93, 93, 98, 99, 100, 111, 115, 117, 118.", "Along (0, 0, ζ), ζ = 0: as above; ζ = 3/4*: 13 (×2), 23 (×2), 25, 27, 28, 29, 29 (×2), 30 (×2), 33 (×2), 36 (×2), 36, 39, 40 (×2), 41, 43 (×2), 43, 44 (×2), 44, 46, 47 (×2), 48, 51 (×2), 52, 54 (×3), 56 (×2), 57, 58 (×2), 64 (×2), 68 (×2), 70 (×2), 72 (×2), 73, 76, 81, 84 (×2), 87, 90 (×2), 95, 97 (×2), 101, 109 (×2), 116, 119; ζ = 3/2: 24 (×4), 25 (×2), 28 (×4), 29 (×2), 35 (×4), 38 (×2), 40 (×4), 42 (×2), 46 (×4), 50 (×2), 52 (×4), 52 (×2), 57 (×4), 59 (×2), 66 (×4), 71 (×4), 74 (×2), 81 (×2), 89 (×4), 104 (×2), 105 (×4), 117 (×2)."]}, "run_times": {"this_calculation": ["The learned potential PET-OMat, relaxation, and finite-displacement phonons in a supercell (176 atoms, 132 displacements): 86 s on 4 vCPUs (AMD EPYC).", "phonopy, phonon spectrum and thermal properties from given force constants (22 atoms): 3 s on 4 vCPUs (AMD EPYC).", "phonopy, phonon dispersion from given force constants (22 atoms): 2 s on 4 vCPUs (AMD EPYC).", "Together these used 6.1 vCPU-minutes."]}}